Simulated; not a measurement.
{"formula": "Sr2Au9Zn3", "space_group": "C222", "property": "Mössbauer parameters", "of": {"nucleus": "197Au"}, "method": {"name": "r²SCAN", "program": "dft", "known_error": "Those of linear gold(I) were 11 to 38% too small, and those of square-planar gold(III) up to 1.9 mm/s off, most of all where the measured one is near zero."}, "notes": ["Spin–orbit coupling is left out, which can move the gradients at and beside Au. In our tests it moved some heavy elements' by next to nothing, and Bi's in Bi₂Se₃ by over half.", "The line was fitted to shifts from −1.47 to +2.45 mm/s, so one outside that range may be further off."], "caution": "Some of these results are doubtful; see the notes after them.", "structure": {"cell": {"a": 5.327, "b": 10.14, "c": 10.035}, "sites": [["Sr", "4k", 0.25, 0.25, 0.2442], ["Au", "2a", 0, 0, 0], ["Au", "4k", 0.25, 0.25, 0.5476], ["Au", "4k", 0.25, 0.25, 0.9387], ["Au", "8l", 0.2471, 0.4482, 0.7407], ["Zn", "2b", 0, 0.5, 0], ["Zn", "2c", 0.5, 0, 0.5], ["Zn", "2d", 0, 0, 0.5]], "relaxed_in": "r²SCAN", "starting_structure": "a calculated one, made by putting other elements into a structure from the Materials Project or the Crystallography Open Database and relaxing it with the learned potential PET-OMat"}, "values": {"sites": {"Au1": {"isomer_shift_mm_per_s": null, "quadrupole_splitting_mm_per_s": 0.29, "Vzz_1e21_V_per_m2": 2.64, "asymmetry": 0.52, "Vzz_axis": "along c"}, "Au2": {"isomer_shift_mm_per_s": null, "quadrupole_splitting_mm_per_s": 1.68, "Vzz_1e21_V_per_m2": 15.7, "asymmetry": 0.16, "Vzz_axis": "along c (towards a neighbouring Sr)"}, "Au3": {"isomer_shift_mm_per_s": null, "quadrupole_splitting_mm_per_s": -2.03, "Vzz_1e21_V_per_m2": -18.0, "asymmetry": 0.64, "Vzz_axis": "at 47° to its shortest bond (to Au)"}, "Au4": {"isomer_shift_mm_per_s": null, "quadrupole_splitting_mm_per_s": 1.68, "Vzz_1e21_V_per_m2": 15.3, "asymmetry": 0.42, "Vzz_axis": "along b (towards a neighbouring Sr)"}}}, "ground_state": {"method": "r²SCAN", "program": "dft", "energy_above_hull_meV_per_atom": 16, "magnetic_order": "none"}, "notes_on_the_results": {"notes": ["The parameters are for atoms at rest. Velocities are for the γ ray of 77.3 keV. The splitting has the sign of eQVzz, for the ground level's tabulated quadrupole moment Q of +547 mb (Stone, IAEA, INDC(NDS)-0833, 2021). A site's number counts its element's sites in the structure's order.", "At Au1 the isomer shift comes out as +0.38 mm/s.", "At Au1, a coarser mesh of k-points changes the quadrupole splitting by 0.03 mm/s.", "At Au2 the isomer shift comes out as +3.24 mm/s.", "At Au3 the isomer shift comes out as +3.03 mm/s.", "At Au4 the isomer shift comes out as +2.97 mm/s.", "By Löwdin's projections in the DFT code, Au2's d orbitals hold 9.76 electrons, and dxy + dx²−y² − (dxz + dyz)/2 − dz² is 0.00, with z along the axis of Vzz; Au3's d orbitals hold 9.75 electrons, and dxy + dx²−y² − (dxz + dyz)/2 − dz² is +0.01, with z along the axis of Vzz; Au4's d orbitals hold 9.75 electrons, and dxy + dx²−y² − (dxz + dyz)/2 − dz² is 0.00, with z along the axis of Vzz. These counts move charge from anions to cations, so they compare only between sites with like neighbours, and to about 0.03 electron. A positive imbalance makes Vzz more positive, but uneven p orbitals, which aren't counted, often outweigh it.", "The isomer shift is against a source in Pt, from the density at the nucleus by a straight line that is fitted to the measured shifts of 12 sites. It misses those by nearly a fifth of their range, so the shift isn't given as a value."]}, "run_times": {"this_property": ["r²SCAN single point with electric field gradients (14 atoms, 800 k-points): 2.5 min on 4 vCPUs (Intel Xeon).", "r²SCAN single point with electric field gradients on a coarser k-mesh as a check (14 atoms, 320 k-points): 1.8 min on 4 vCPUs (Intel Xeon).", "r²SCAN single point (14 atoms, 320 k-points): 30 s on 16 vCPUs (AMD EPYC).", "Together these used 25 vCPU-minutes."]}}